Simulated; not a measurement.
{"formula": "FePd2Au2", "space_group": "I4/mmm", "property": "Mössbauer parameters", "of": {"nucleus": "197Au"}, "method": {"name": "r²SCAN", "program": "dft", "known_error": "Those of linear gold(I) were 11 to 38% too small, and those of square-planar gold(III) up to 1.9 mm/s off, most of all where the measured one is near zero. These runs use the DFT code's usual PAW data, as the ground state did."}, "notes": ["The hyperfine field rests on the calculated magnetic order, leaves out its orbital and dipolar parts, which can be as large, and isn't given as a value. It has hardly been tested at this nucleus, and may be several times off.", "Spin–orbit coupling is left out, which can move the gradients at and beside Au. In our tests it moved some heavy elements' by next to nothing, and Bi's in Bi₂Se₃ by over half.", "The gradients are those of the magnetic state, whose order, uneven filling of the orbitals or slight distortion can give a site a gradient or an asymmetry that the structure's symmetry forbids.", "The remaining notes are on the crystal's structure and ground state.", "r²SCAN puts the magnetic metals Cr, Fe and Co too low in energy beside many of their compounds, so one that has been made can seem unstable, most of all where that element is among its competing phases.", "r²SCAN can give a metal moments that are too large, or that the real one lacks, and can choose the wrong order."], "caution": "The crystal's structure or ground state is in some doubt; see the notes after the results.", "values": {"sites": {"Au": {"isomer_shift_mm_per_s": null, "quadrupole_splitting_mm_per_s": 0.1, "Vzz_1e21_V_per_m2": 0.95, "asymmetry": 0, "Vzz_axis": "along c", "contact_hyperfine_field_T": null}}}, "structure": {"cell": {"a": 2.907, "c": 18.445}, "sites": [["Fe", "2a", 0, 0, 0], ["Pd", "4e", 0, 0, 0.4142], ["Au", "4e", 0, 0, 0.1939]], "relaxed_in": "r²SCAN", "starting_structure": "a calculated one from the Alexandria database"}, "ground_state": {"method": "r²SCAN", "program": "dft", "energy_above_hull_meV_per_atom": 3, "magnetic_order": "antiferromagnetic", "kind_of_order_is_decided_in_this_method": false}, "notes_on_the_results": {"notes": ["The parameters are for atoms at rest. Velocities are for the γ ray of 77.3 keV. The splitting has the sign of eQVzz, for the ground level's tabulated quadrupole moment Q of +547 mb (Stone, IAEA, INDC(NDS)-0833, 2021).", "At Au the isomer shift comes out as −0.07 mm/s.", "At Au, a coarser mesh of k-points changes the quadrupole splitting by 0.01 mm/s.", "At Au the calculation gives a contact hyperfine field of size 30.7 T.", "By Löwdin's projections in the DFT code, Au's d orbitals hold 9.77 electrons, and dxy + dx²−y² − (dxz + dyz)/2 − dz² is 0.00, with z along the axis of Vzz. These counts move charge from anions to cations, so they compare only between sites with like neighbours, and to about 0.03 electron. A positive imbalance makes Vzz more positive, but uneven p orbitals, which aren't counted, often outweigh it.", "The isomer shift is against a source in Pt, from the density at the nucleus by a straight line that is fitted to the measured shifts of 12 sites. It misses those by nearly a fifth of their range, so the shift isn't given as a value.", "The remaining notes are on the crystal's structure and ground state.", "The magnetic order is undecided, since the lowest states are too close to rank with confidence."]}, "run_times": {"this_property": ["r²SCAN single point with electric field gradients (10 atoms, 2,400 k-points, spin-polarised): 57 s on 16 vCPUs (Intel Xeon).", "r²SCAN single point with electric field gradients on a coarser k-mesh as a check (10 atoms, 1,296 k-points, spin-polarised): 3.2 min on 4 vCPUs (Intel Xeon).", "r²SCAN single point (10 atoms, 576 k-points, spin-polarised): 32 s on 16 vCPUs (AMD EPYC).", "Together these used 37 vCPU-minutes."]}}